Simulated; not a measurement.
{"subject": "Diffusion of one Sb adatom on bare Si(100), with buckled dimers (p(2×2))", "series": ["Adatoms on bare Si(100), with buckled dimers (p(2×2)), in which the adatom changes", "Sb adatoms on bare faces of compounds and semiconductors, in which the substrate changes"], "substrate": "The cell has H₁₆Si₅₆ and one adatom, in 10.87 × 10.87 Å at 90°, and is 24.7 Å high. The slab was cut from the bulk crystal, with 7 atomic layers and an H-capped back. The lowest 2 layers and their H are held. Its lattice constants are r²SCAN+rVV10's. The p(2×2) buckling stands in for the real face's closely related c(4×2). The clean slab was relaxed in each semilocal method, also from one random shake, which found nothing lower by over 0.02 eV.", "method": {"r²SCAN+rVV10": "Plane-wave PAW in our DFT code, with a cutoff of 510 eV (the middle of a smooth one), 2 × 2 k-points shifted off Γ, Gaussian smearing of 0.01 eV extrapolated to zero, and a dipole correction. Spin is collinear, with a free moment. Each site and saddle is converged to 0.03 eV/Å on DFT's own forces, and each saddle's DFT curvature along its path is negative or nearly zero, unless a doubt says otherwise. Forces had an SCF tolerance of 1e-6 eV an atom, which is looser than the default. Each energy had the default, and the program's search for lower electronic states.", "rev-vdW-DF2": "Converged in the same way in the same cell, with a cutoff of 510 eV. r²SCAN+rVV10's points didn't give its barriers, so it had a search of its own, from those paths.", "PBEsol": "Converged in the same way in the same cell, with a cutoff of 510 eV. r²SCAN+rVV10's points didn't give its barriers, so it had a search of its own, from those paths.", "HSE06+D3(BJ)": "Single points on r²SCAN+rVV10's structures, at 510 eV, with the search for lower electronic states. D3 has its published weights, under which its coefficients can jump along a path, so the barriers are HSE06's without it. Only each route's highest saddle was repeated.", "search": "The learned potential PET-MAD-S v1.6.0, corrected to this case's 91 r²SCAN+rVV10 points, proposed the structures. From 17 unlike places it found 5 sites and traced 16 paths between sites. Exchange with the surface's atoms isn't covered. Every energy here is DFT's, but which sites a saddle joins, and the stability of each point in other directions, rest on that corrected potential. One more round let routes stop at minima beneath the surface that lie above the lowest site, and gave no clearly lower route on the corrected potential.", "left_out": "The energies have no zero-point or thermal part, and no spin–orbit coupling. The cell is neutral, and the surface has no defects but those named."}, "known_errors": ["Against 87 measured barriers on flat faces, mostly of metals, r²SCAN+rVV10's median error is 26% (0.08 eV), more often too high than too low, which misses our mark of 20%. Between cases that share an adatom or a substrate and differ by over 0.1 eV, it has the right order in 169 of 186 pairs, with a mean error of 47% of the mean difference. The measurements have errors too, and those of different laboratories sometimes differ severalfold. Only 9 of them aren't on metals (Ge(001), Si(001), TiO2(110), graphene), and there the median error is 31% (0.09 eV), or 26% in PBEsol.", "Against 26 measured adsorption energies of metal atoms, nearly all on metals, r²SCAN+rVV10's median error is 26% (0.53 eV; always guessing the measured median gives 15%), and it binds too strongly in 21. That misses our mark of 10%.", "A harder search from other starts, begun on another potential, was made for 19 random cases of this sort (4 slower ones, on the less symmetric faces above all, had not ended, and may do worse). It changed 1 of 18 barriers by over 0.03 eV (+0.12 eV), and 3 more had a value in only one of the searches. Rearranged structures are only met by chance, and it met one over 0.1 eV below the usual search's lowest in 4 of those cases. In one its lowest site was 0.1 eV (3%) lower.", "Thicker or wider slabs of this sort weren't tried with an adatom."], "meanings": "An adsorption energy is from the clean slab and the free atom, and is negative where the atom binds. A barrier for hopping is the highest saddle on the lowest route that was found from the adatom's lowest site to a copy of it, less that site's energy. A structure counts as rearranged, and not as a site, if an atom of the slab has left its place, or if the adatom lies over 2 Å below where it would touch the slab from above (by covalent radii).", "doubts": ["Some of these results are doubtful; see the notes after them."], "energies_eV": {"barrier for hopping, in the easiest direction": {"r²SCAN+rVV10": 0.451, "rev-vdW-DF2": 0.368, "PBEsol": 0.492, "HSE06": 0.6}, "barrier for hopping, in any other direction": {"r²SCAN+rVV10": 1.026, "rev-vdW-DF2": 0.859, "PBEsol": 0.946, "HSE06": 1.311}, "adsorption energy": {"r²SCAN+rVV10": -2.995, "rev-vdW-DF2": -2.965, "PBEsol": -3.276, "HSE06+D3(BJ)": -3.031}}, "agreement_between_methods": ["The barrier for hopping spans 0.232 eV among these 4 methods, or 49% of their mean size.", "The adsorption energy spans 0.311 eV among these 4 methods, or 10% of their mean size.", "They agree on the sign of each energy that more than one of them gives."], "second_code": "r²SCAN+rVV10 single points in VASP, on our DFT code's structures in that functional, at 600 eV and with its own PAW datasets, put the barrier for hopping in the easiest direction at 0.455 eV. That is +0.004 eV (+1%) from our DFT code's, and VASP's largest force on a free atom is 0.04 eV/Å.", "rates_per_second": {"about": "At 25, 100, 250 and 400 °C, for crossing one copy of that saddle from the site that its barrier counts from, by transition-state theory with no tunnelling or recrossing. Every method takes r²SCAN+rVV10's prefactors, which treat the adatom alone, on a held slab, as a quantum harmonic oscillator. The prefactors haven't been checked against measurements, and an error of 0.1 eV in a barrier changes a rate 49-fold at 25 °C and 5.6-fold at 400 °C.", "hopping, in the easiest direction": {"prefactor": "1.8e12, 1.8e12, 1.8e12, 1.8e12 (from vibrations of 1.0, 2.5 and 4.7 THz at the site, and 1.7 and 3.8 THz across the saddle)", "r²SCAN+rVV10": "4.3e4, 1.5e6, 8.1e7, 7.5e8", "rev-vdW-DF2": "1.1e6, 1.9e7, 5.1e8, 3.2e9", "PBEsol": "8.8e3, 4.1e5, 3.3e7, 3.7e8", "HSE06": "1.3e2, 1.4e4, 3.0e6, 5.8e7", "fastest_over_slowest": "8.3e3, 1.4e3, 1.7e2, 55"}, "hopping, in any other direction": {"prefactor": "1.2e12, 1.2e12, 1.2e12, 1.2e12 (from vibrations of 1.0, 2.5 and 4.7 THz at the site, and 2.5 and 3.8 THz across the saddle)", "r²SCAN+rVV10": "5.6e-6, 1.7e-2, 1.6e2, 2.6e4", "rev-vdW-DF2": "3.7e-3, 3.1e0, 6.5e3, 4.5e5", "PBEsol": "1.3e-4, 2.1e-1, 9.5e2, 1.0e5", "HSE06": "8.5e-11, 2.4e-6, 2.9e-1, 1.9e2", "fastest_over_slowest": "4.4e7, 1.3e6, 2.3e4, 2.4e3"}}, "routes_in_r²SCAN+rVV10": {"barrier for hopping, in the easiest direction": "The route runs along the dimer rows. On the corrected potential the route has 6 moves, of 1.6, 1.1, 1.6, 1.6, 1.1 and 1.6 Å, and advances by (5.4, 5.4) Å.", "barrier for hopping, in any other direction": "The route runs across the dimer rows. On the corrected potential the route has 6 moves, of 1.6, 2.1, 3.0, 2.1, 1.1 and 1.6 Å, and advances by (5.4, -5.5) Å."}, "sites_and_saddles_in_r²SCAN+rVV10": {"lowest site": {"nearest_neighbours_A": "1 Si at 2.57, 1 Si at 2.59", "height_over_the_clean_slab's_outermost_atom_A": 1.91, "most_displaced_atom_of_the_slab": "Si, by 0.47 Å", "adatom's_Bader_charge_e": 0.05, "adatom's_Hirshfeld_moment_muB": 0.78, "cell's_moment_muB": 1.0, "highest_filled_and_lowest_empty_level_at_the_sampled_k_points_from_the_vacuum_eV": {"r²SCAN+rVV10": [-5.07, -4.55], "HSE06+D3(BJ)": [-5.24, -4.36]}, "atoms_around_the_adatom_A": "Sb 0.00 0.00 0.00; Si -0.86 0.84 -2.28; Si 0.81 -0.83 -2.31; Si 2.62 0.21 -3.38; Si -0.24 -2.65 -3.37; Si -0.02 2.71 -3.41; Si -2.74 0.00 -3.40"}, "saddle of the hop in the easiest direction": {"energy_over_the_lowest_site_eV": 0.451, "nearest_neighbours_A": "1 Si at 2.78, 2 Si at 2.79, 1 Si at 2.80", "height_over_the_clean_slab's_outermost_atom_A": 1.41, "most_displaced_atom_of_the_slab": "Si, by 0.32 Å", "adatom's_Bader_charge_e": 0.2, "adatom's_Hirshfeld_moment_muB": 0.0, "highest_filled_and_lowest_empty_level_at_the_sampled_k_points_from_the_vacuum_eV": {"HSE06+D3(BJ)": [-5.02, -4.63]}, "adatom's_rough_share_of_the_motion_along_the_path": 0.53, "atoms_around_the_adatom_A": "Sb 0.00 0.00 0.00; Si -0.48 -1.98 -1.89; Si -2.22 -0.34 -1.66; Si 0.50 1.99 -1.89; Si 2.23 0.35 -1.66; Si 1.37 -1.27 -3.10; Si -1.36 1.28 -3.10"}, "saddle of the hop in another direction": {"energy_over_the_lowest_site_eV": 1.026, "nearest_neighbours_A": "1 Si at 2.53, 1 Si at 2.73", "height_over_the_clean_slab's_outermost_atom_A": 0.81, "most_displaced_atom_of_the_slab": "Si, by 0.80 Å", "adatom's_Bader_charge_e": 0.05, "adatom's_Hirshfeld_moment_muB": 0.21, "cell's_moment_muB": 1.0, "highest_filled_and_lowest_empty_level_at_the_sampled_k_points_from_the_vacuum_eV": {"r²SCAN+rVV10": [-4.92, -4.6], "HSE06+D3(BJ)": [-5.01, -4.44]}, "adatom's_rough_share_of_the_motion_along_the_path": 0.72, "atoms_around_the_adatom_A": "Sb 0.00 0.00 0.00; Si -0.47 2.23 -1.12; Si -1.37 0.29 -2.34; Si 2.93 -1.34 -1.09; Si 1.37 -2.53 -2.36; Si -3.46 -0.33 -1.51; Si 0.00 -1.12 -3.65; Si 1.29 3.10 -2.36"}, "other site 1": {"energy_over_the_lowest_site_eV": 0.018, "nearest_neighbours_A": "1 Si at 2.59, 2 Si at 2.62", "height_over_the_clean_slab's_outermost_atom_A": 0.87, "most_displaced_atom_of_the_slab": "Si, by 0.50 Å", "adatom's_Bader_charge_e": 0.04, "adatom's_Hirshfeld_moment_muB": 0.01, "cell's_moment_muB": 1.0, "highest_filled_and_lowest_empty_level_at_the_sampled_k_points_from_the_vacuum_eV": {"r²SCAN+rVV10": [-4.97, -4.56]}, "atoms_around_the_adatom_A": "Sb 0.00 0.00 0.00; Si -0.39 -2.24 -1.25; Si 0.29 -0.33 -2.58; Si 2.28 0.28 -1.27; Si -1.15 1.11 -3.73; Si -2.45 2.54 -2.34; Si 3.99 -1.32 -0.83"}, "other site 2": {"energy_over_the_lowest_site_eV": 0.42, "nearest_neighbours_A": "1 Si at 2.59, 1 Si at 2.71, 1 Si at 2.89", "height_over_the_clean_slab's_outermost_atom_A": 1.46, "most_displaced_atom_of_the_slab": "Si, by 0.51 Å", "adatom's_Bader_charge_e": 0.11, "adatom's_Hirshfeld_moment_muB": 0.0, "atoms_around_the_adatom_A": "Sb 0.00 0.00 0.00; Si 1.66 0.32 -1.96; Si -0.12 1.92 -1.91; Si -1.14 -1.91 -1.85; Si -2.96 -0.38 -1.49; Si 0.74 -1.40 -3.18; Si -2.00 1.12 -3.04"}}, "in_the_other_searches": {"rev-vdW-DF2": {"lowest site": {"nearest_neighbours_A": "1 Si at 2.62, 2 Si at 2.65", "size_of_the_adatom's_moment_muB": 0.0}, "saddle of the easiest hop": {"nearest_neighbours_A": "2 Si at 2.68", "size_of_the_adatom's_moment_muB": 0.57}}, "PBEsol": {"lowest site": {"nearest_neighbours_A": "1 Si at 2.60, 1 Si at 2.62, 1 Si at 2.63", "size_of_the_adatom's_moment_muB": 0.0}, "saddle of the easiest hop": {"nearest_neighbours_A": "1 Si at 2.63, 1 Si at 2.66", "size_of_the_adatom's_moment_muB": 0.59}}}, "clean_surface": {"band_edges_on_a_Γ_centred_2x2_mesh_from_the_vacuum_eV": {"r²SCAN+rVV10": [-5.36, -4.98], "HSE06+D3(BJ)": [-5.52, -4.79]}, "the_same_at_the_k_points_of_the_adatom's_runs,_which_can_miss_the_edges": {"r²SCAN+rVV10": [-5.35, -4.9], "HSE06+D3(BJ)": [-5.51, -4.7]}}, "free_atom": {"moment_muB": {"r²SCAN+rVV10": 3.0, "rev-vdW-DF2": 3.0, "PBEsol": 3.0, "HSE06+D3(BJ)": 3.0}}, "notes_on_the_results": {"doubts": ["The search in rev-vdW-DF2 and PBEsol ended with a site or path that DFT hadn't converged and that might change a barrier.", "The search in rev-vdW-DF2 and PBEsol stopped at its limit of paths or time, with rival routes untraced, so a barrier may be too high, and the direction that is called the easiest is only the easiest that was found.", "On the corrected potential, an endless route that avoids the lowest site has its top above that site by only 0.27 eV in PBEsol. So diffusion over long distances may need less than the barrier here, which includes leaving that site.", "The search met a structure in which the atom has gone beneath the surface, or displaced or reacted with its atoms, and which is 0.18 eV lower in PBEsol. So any barriers are those of a metastable adatom, and the barrier to that structure, which wasn't calculated, may be lower.", "The separate search in rev-vdW-DF2 gave a lower barrier for hopping in any other direction. Its saddle isn't quite r²SCAN+rVV10's, so the difference may be a missed path's, and not the functional's.", "At the saddle of the hop in another direction an atom far from the adatom has moved by 0.5 Å, so its energy probably depends on the cell's size.", "In r²SCAN+rVV10 the saddle of the hop in the easiest direction and other site 2 have partly filled or nearly touching levels, so the energy and moment there may depend on the cell and the k-mesh, and no polaron was sought.", "For the lowest site, saddle of the hop in the easiest direction, saddle of the hop in another direction and clean slab, the program warned in HSE06+D3(BJ) that D3's coefficients switch near this geometry, which affects the adsorption energy."]}, "run_times": ["r²SCAN+rVV10 relaxation of a clean slab in our DFT code (72 atoms): 61 s on 16 vCPUs (AMD EPYC).", "search for sites and paths on the learned potential PET-MAD-S v1.6.0 (73 atoms): 374 s on 8 vCPUs (AMD EPYC).", "r²SCAN+rVV10 single points that steer the search in our DFT code, 20 runs (73 atoms): 54 to 683 s each on 16 vCPUs (AMD EPYC, AMD EPYC 9755, Intel Xeon).", "search for sites and paths on the learned potential PET-MAD-S v1.6.0, corrected to the DFT points so far, 8 runs (73 atoms): 497 to 3,770 s each on 8 vCPUs (AMD EPYC, Intel Xeon).", "search for sites and paths on the learned potential PET-MAD-S v1.6.0, corrected to the DFT points so far, 34 runs (73 atoms): 448 to 7,535 s each on 16 vCPUs (AMD EPYC, Intel Xeon).", "r²SCAN+rVV10 points that settle a minimum, and its search for lower states, in our DFT code, 3 runs (73 atoms): 182 to 613 s each on 16 vCPUs (AMD EPYC, Intel Xeon).", "r²SCAN+rVV10 points that settle a saddle, and its search for lower states, in our DFT code, 8 runs (73 atoms): 288 to 1,334 s each on 16 vCPUs (AMD EPYC, Intel Xeon).", "r²SCAN+rVV10 single point of a clean slab, with the search for lower states, in our DFT code (72 atoms): 67 s on 16 vCPUs (AMD EPYC).", "r²SCAN+rVV10 states of a free atom in our DFT code (1 atoms): 122 s on 8 vCPUs (AMD EPYC).", "r²SCAN+rVV10 single point of a clean slab, for its band edges, in our DFT code (72 atoms): 7 s on one H100.", "r²SCAN+rVV10 single points for the adatom's vibrations in our DFT code, 3 runs (73 atoms): 130 to 207 s each on 16 vCPUs (AMD EPYC, Intel Xeon).", "rev-vdW-DF2 relaxation of a clean slab in our DFT code, 2 runs (72 atoms): 26 to 85 s each on 16 vCPUs (AMD EPYC).", "rev-vdW-DF2 single point of a clean slab, with the search for lower states, in our DFT code (72 atoms): 47 s on 16 vCPUs (AMD EPYC).", "rev-vdW-DF2 states of a free atom in our DFT code (1 atoms): 109 s on 8 vCPUs (Intel Xeon).", "rev-vdW-DF2 points that settle a minimum, and its search for lower states, in our DFT code, 9 runs (73 atoms): 156 to 312 s each on 16 vCPUs (AMD EPYC, AMD EPYC 9755, Intel Xeon).", "rev-vdW-DF2 points that settle a saddle, and its search for lower states, in our DFT code, 32 runs (73 atoms): 86 to 809 s each on 16 vCPUs (AMD EPYC, AMD EPYC 9755, Intel Xeon, Intel Xeon 6975P-C).", "rev-vdW-DF2 single points that steer the search in our DFT code, 68 runs (73 atoms): 47 to 280 s each on 16 vCPUs (AMD EPYC, AMD EPYC 9755, Intel Xeon, Intel Xeon 6975P-C, Intel Xeon Platinum 8488C).", "rev-vdW-DF2 single points that steer the search in our DFT code, 4 runs (73 atoms): 10 to 26 s each on one H100.", "rev-vdW-DF2 points that settle a saddle, and its search for lower states, in our DFT code, 9 runs (73 atoms): 33 to 85 s each on one H100.", "rev-vdW-DF2 points that settle a minimum, and its search for lower states, in our DFT code, 7 runs (73 atoms): 39 to 65 s each on one H100.", "PBEsol relaxation of a clean slab in our DFT code, 2 runs (72 atoms): 13 to 61 s each on 16 vCPUs (AMD EPYC).", "PBEsol single point of a clean slab, with the search for lower states, in our DFT code (72 atoms): 36 s on 16 vCPUs (AMD EPYC).", "PBEsol states of a free atom in our DFT code (1 atoms): 46 s on 8 vCPUs (Intel Xeon).", "PBEsol points that settle a minimum, and its search for lower states, in our DFT code, 10 runs (73 atoms): 95 to 613 s each on 16 vCPUs (AMD EPYC 9755, Intel Xeon).", "PBEsol points that settle a saddle, and its search for lower states, in our DFT code, 19 runs (73 atoms): 110 to 2,263 s each on 16 vCPUs (AMD EPYC, AMD EPYC 9755, Intel Xeon, Intel Xeon 6975P-C).", "PBEsol single points that steer the search in our DFT code, 64 runs (73 atoms): 23 to 171 s each on 16 vCPUs (AMD EPYC, AMD EPYC 9755, Intel Xeon, Intel Xeon 6975P-C).", "PBEsol single points that steer the search in our DFT code, 5 runs (73 atoms): 11 to 20 s each on one H100.", "PBEsol points that settle a saddle, and its search for lower states, in our DFT code, 2 runs (73 atoms): 39 to 45 s each on one H100.", "HSE06+D3(BJ) single point of a clean slab, with the search for lower states, in our DFT code (72 atoms): 26 s on one H100.", "HSE06+D3(BJ) states of a free atom in our DFT code (1 atoms): 38 s on 8 vCPUs (Intel Xeon).", "HSE06+D3(BJ) single point of a clean slab, for its band edges, in our DFT code (72 atoms): 10 s on one H100.", "HSE06+D3(BJ) single points, with the search for lower states, in our DFT code (73 atoms): 73 s on one H100."]}